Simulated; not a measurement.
{"formula": "C20H18N2O8", "space_group": "P-1", "property": "spin–orbit splittings at the band edges", "method": {"name": "r²SCAN with spin–orbit coupling", "program": "dft", "known_error": "In our tests on 11 semiconductors with no atom heavier than tellurium, r²SCAN's split-off energies were typically 5% under the measured ones (in Carrier and Wei, arXiv:cond-mat/0403409), while its gaps are usually too narrow, and its spin splittings have had only one test against measurement (Sakano et al., arXiv:1205.3005)."}, "notes": ["The bands, and so the gap, were made self-consistent with spin–orbit coupling, with no atom moved.", "The crystal has an inversion, which with time reversal keeps every level twofold, so no band's spins are split.", "Coordinates of k are in the reciprocal axes of the conventional cell.", "The remaining notes are on the crystal's structure and ground state.", "In a crystal of molecules, the gap in r²SCAN+rVV10 was typically 35 to 45% narrower than by G₀W₀ in our tests."], "structure": {"cell": {"a": 5.629, "b": 8.64, "c": 10.694, "alpha": 112.32, "beta": 99.69, "gamma": 106.66}, "sites": [["C", "2i", 0.0231, 0.2286, 0.2615], ["C", "2i", 0.0373, 0.3618, 0.1006], ["C", "2i", 0.0413, 0.5225, 0.9515], ["C", "2i", 0.0487, 0.6621, 0.79], ["C", "2i", 0.1979, 0.2726, 0.0474], ["C", "2i", 0.2625, 0.1647, 0.1023], ["C", "2i", 0.3373, 0.7065, 0.4803], ["C", "2i", 0.4101, 0.2192, 0.6829], ["C", "2i", 0.4555, 0.8733, 0.2548], ["C", "2i", 0.4608, 0.2894, 0.5934], ["H", "2i", 0.0376, 0.7932, 0.6539], ["H", "2i", 0.1764, 0.4702, 0.9057], ["H", "2i", 0.1693, 0.5951, 0.7426], ["H", "2i", 0.2191, 0.0566, 0.2433], ["H", "2i", 0.2086, 0.8415, 0.3948], ["H", "2i", 0.2692, 0.2801, 0.9613], ["H", "2i", 0.2436, 0.2297, 0.7191], ["H", "2i", 0.3811, 0.0894, 0.0651], ["H", "2i", 0.3373, 0.3554, 0.5662], ["O", "2i", 0.1682, 0.7802, 0.46], ["O", "2i", 0.2711, 0.9127, 0.2989], ["O", "2i", 0.3322, 0.636, 0.5601], ["O", "2i", 0.4706, 0.0917, 0.8377], ["N", "2i", 0.1734, 0.1446, 0.2062]], "relaxed_in": "r²SCAN+rVV10", "starting_structure": "a measured one from the Crystallography Open Database"}, "values": {"r²SCAN_gap_without_the_coupling_eV": 2.36, "r²SCAN_gap_with_the_coupling_eV": 2.36, "valence_top_at": "near k = (0.12, 0.46, −0.29)", "conduction_bottom_at": "zone-boundary point k = (0, 0.5, −0.5)", "valence_spin_splitting_meV": 0, "valence_spin_splitting_coefficient_α_eV_Å": 0, "conduction_spin_splitting_meV": 0, "conduction_spin_splitting_coefficient_α_eV_Å": 0}, "ground_state": {"method": "r²SCAN+rVV10", "program": "dft", "energy_above_hull_meV_per_atom": 225, "magnetic_order": "none"}, "notes_on_the_results": {"notes": ["Without the coupling, neither edge is a threefold level that lies clear of the other bands, so no split-off energy is given.", "The remaining notes are on the crystal's structure and ground state.", "Its volume ends 5% smaller than in the measured structure from which it began. The calculation leaves out thermal and zero-point expansion."]}, "run_times": {"this_property": ["r²SCAN single point, 2 runs (48 atoms): 5 s (24 k-points) and 21 s (112 k-points) on 16 vCPUs (Intel Xeon).", "r²SCAN single point with band energies, 3 runs (48 atoms, 24 k-points): from 10 s (bands at 15 k-points) to 21 s (bands at 114 k-points) on 16 vCPUs (Intel Xeon), summing to 46 s.", "r²SCAN+SOC single point with band energies (48 atoms, 24 k-points, with a search for the band edges over many further k-points): 16 s on 16 vCPUs (AMD EPYC).", "Together these used 23 vCPU-minutes."]}}